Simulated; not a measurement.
{"material": "amorphous In₆₃Ge₂₄Zn₁₃ oxide", "family": "amorphous oxide semiconductors", "design": {"base": "In", "second": "Zn", "second_percent": 13, "third": "Ge", "third_percent": 24, "fourth": null, "fourth_percent": 0}, "nominal_atomic_percent": {"Ge": 9.39, "In": 24.66, "O": 60.86, "Zn": 5.09}, "method": "One cell of this glass, which learned potentials quenched from the melt and DFT then relaxed. One cell's values scatter about the glass's. Springs kept the hot anions from pairing. So fast a quench leaves more disorder than a real glass has, and the composition may really crystallise or unmix. VASP then calculated the cells in r²SCAN+rVV10 at one k-point, without spin. A cell counts as relaxed if no force is over 0.15 eV/Å. A learned potential proposes how the ions follow a strain or a field, and directions in which it slides are pinned. That can leave one cell's modulus a fifth too high. The moduli are Voigt's averages, an upper bound. Neighbours are counted within 1.32 times the cation's usual distance to its three nearest anions, and their means are over the cations. The mean bond length averages each kind of bond's median. The formation energy is from the elements' crystals and molecules, whose runs had their own cutoff and k-meshes, with no correction. The electrons' responses are plain r²SCAN's. ε∞ is from our DFT code, by perturbation theory on a 3×3×3 mesh, with the cells as VASP had relaxed them. The ions' part of κ is VASP's, with Born charges from a finite field at one k-point. The spectrum is VASP's, of independent electrons on a 3×3×3 mesh, with the empty bands raised by HSE06's shift. Tauc's line is fitted where α is 30,000 to 200,000 per cm, and no gap is given where it ends well below the cells' lowest transitions. The index is at 633 nm, from our DFT code's ε∞, with that spectrum's dispersion.", "check_against_measurements": {"summary": "Against measurements on dense films and bulk glasses of oxides and oxynitrides, this method's mean error, and its root-mean-square error in a change, were: density 1% low and 5% (45 cases); Young's modulus 18% low and 21% (29 cases); index 1% high and 3% (34 cases); dielectric constant κ 3% low and 37% (76 cases); Tauc gap 13% low and 23% (31 cases, and 1 with no value). Over amorphous materials of all sorts, they were 1% high and 2% for 50 bond lengths, and 1% high and 13% for 53 coordination numbers. No formation energy or thermal conductivity was compared. Those cases had ε∞ from VASP's finite field at one k-point, so the index and κ with our DFT code's ε∞ haven't been compared with measurements.", "properties": {"density": {"bar": "met", "least_change_taken_as_resolved": "12%"}, "Young's modulus": {"bar": "missed, with an error in a change of 21% (23% among films), against a bar of 11% and 64% for predicting no change", "least_change_taken_as_resolved": "26%"}, "refractive index": {"bar": "missed, with an error in a change of 4.1% among films, against a bar of 3.5% and 19% for predicting no change", "least_change_taken_as_resolved": "7%"}, "dielectric constant κ": {"bar": "missed, with an error in a change of 37% (45% among films), against a bar of 15% and 90% for predicting no change", "least_change_taken_as_resolved": "57%"}, "mean bond length": {"bar": "missed, with an error in a change of 2.7% among films, against a bar of 2% and 22% for predicting no change", "least_change_taken_as_resolved": "4%"}, "mean coordination number": {"bar": "missed, with an error in a change of 13% (15% among films), against a bar of 10% and 69% for predicting no change", "least_change_taken_as_resolved": "17%"}}}, "atoms_in_the_cell": {"Ge": 10, "In": 24, "O": 61, "Zn": 5}, "density_g_per_cm3": 6.269, "youngs_modulus_gpa": 107.902, "mean_coordination": 5.308, "mean_bond_length_angstrom": 2.073, "formation_energy_ev_per_atom": -1.763, "static_dielectric_constant": 15.014, "refractive_index": 2.085, "bulk_modulus_gpa": 107.032, "shear_modulus_gpa": 40.504, "electronic_dielectric_constant": 4.149, "hse06_gap_between_levels_at_gamma_ev": 2.536, "failures": [], "structure_from_the_learned_potential": {"cubic_cell_side_angstrom": 10.868, "positions_angstrom": {"Ge": [[6.221, 9.655, 0.848], [2.355, 7.129, 2.848], [1.474, 2.708, 6.953], [3.907, 10.552, 7.878], [9.877, 10.178, 0.749], [1.964, 10.344, 5.519], [0.802, 4.463, 9.201], [7.457, 2.456, 3.577], [2.035, 3.219, 0.69], [8.769, 7.828, 6.264]], "In": [[4.585, 2.819, 9.18], [6.789, 3.661, 0.881], [8.328, 9.985, 3.529], [6.93, 1.404, 6.967], [0.829, 8.321, 8.123], [6.458, 4.978, 6.271], [4.878, 10.382, 4.132], [10.06, 3.073, 0.937], [4.525, 1.389, 1.315], [5.074, 6.232, 0.506], [8.359, 5.1, 9.222], [4.047, 7.492, 5.8], [1.535, 10.438, 2.437], [2.045, 2.333, 3.689], [4.535, 4.473, 3.235], [9.906, 0.154, 6.94], [0.141, 6.648, 0.462], [9.557, 3.777, 5.861], [5.86, 7.733, 8.619], [6.499, 7.105, 3.512], [1.009, 0.739, 9.703], [9.644, 6.328, 3.36], [2.927, 8.935, 10.773], [8.413, 9.34, 9.265]], "O": [[7.61, 3.735, 4.782], [6.323, 10.375, 2.564], [3.53, 6.087, 2.053], [5.048, 0.882, 8.356], [10.59, 5.192, 4.742], [5.61, 8.512, 4.708], [10.372, 9.876, 8.719], [8.835, 9.502, 5.62], [10.187, 10.191, 2.466], [2.461, 6.667, 4.525], [5.81, 3.211, 7.31], [3.493, 3.395, 4.655], [6.209, 5.346, 2.098], [9.559, 8.488, 0.103], [4.541, 10.248, 0.538], [5.037, 6.251, 7.389], [0.876, 4.56, 1.046], [3.05, 0.482, 6.491], [8.189, 1.031, 4.168], [8.361, 7.965, 2.858], [9.254, 5.795, 1.368], [0.588, 2.912, 10.066], [1.14, 0.408, 4.293], [5.297, 5.784, 4.71], [4.609, 9.038, 7.388], [2.57, 10.153, 8.992], [7.136, 6.487, 10.099], [9.918, 0.929, 10.807], [1.023, 2.088, 1.824], [0.622, 7.105, 2.478], [8.297, 4.842, 7.24], [2.949, 1.969, 10.549], [6.458, 9.225, 9.929], [3.406, 3.286, 1.837], [1.428, 7.625, 10.026], [0.543, 4.186, 7.473], [5.265, 4.388, 10.396], [0.699, 9.652, 6.428], [7.831, 7.967, 7.758], [4.161, 7.39, 9.929], [8.026, 0.375, 8.421], [6.135, 7.932, 1.411], [7.953, 10.457, 0.626], [6.051, 1.867, 10.812], [8.428, 3.04, 2.192], [5.873, 2.632, 2.753], [8.425, 3.352, 10.37], [3.409, 0.653, 2.935], [2.715, 8.691, 2.071], [5.604, 1.023, 5.403], [3.091, 9.273, 4.766], [10.392, 5.607, 9.541], [0.692, 1.35, 7.742], [3.092, 2.99, 7.503], [2.451, 4.782, 9.632], [1.016, 10.194, 0.425], [8.954, 1.946, 6.575], [8.045, 6.675, 5.138], [10.345, 7.258, 6.801], [2.254, 7.013, 7.165], [0.787, 2.772, 5.358]], "Zn": [[8.035, 7.268, 0.861], [7.874, 1.282, 10.18], [3.283, 6.173, 8.591], [4.371, 2.412, 6.044], [0.968, 6.232, 5.826]]}}, "structure_relaxed_by_dft": {"cubic_cell_side_angstrom": 10.822, "positions_angstrom": {"Ge": [[6.188, 9.626, 0.84], [2.339, 7.088, 2.838], [1.478, 2.709, 6.915], [3.892, 10.502, 7.834], [9.85, 10.129, 0.746], [1.943, 10.3, 5.492], [0.788, 4.474, 9.154], [7.409, 2.427, 3.581], [2.04, 3.251, 0.639], [8.735, 7.774, 6.237]], "In": [[4.581, 2.796, 9.133], [6.761, 3.641, 0.878], [8.286, 9.943, 3.511], [6.914, 1.389, 6.924], [0.841, 8.282, 8.103], [6.429, 4.955, 6.246], [4.845, 10.341, 4.119], [10.018, 3.094, 0.952], [4.496, 1.384, 1.311], [5.053, 6.2, 0.497], [8.304, 5.092, 9.185], [4.023, 7.439, 5.776], [1.531, 10.366, 2.442], [2.003, 2.331, 3.652], [4.508, 4.453, 3.223], [9.868, 0.154, 6.912], [0.132, 6.628, 0.474], [9.517, 3.767, 5.839], [5.833, 7.703, 8.583], [6.455, 7.082, 3.493], [1.01, 0.752, 9.672], [9.588, 6.289, 3.348], [2.917, 8.894, 10.722], [8.387, 9.293, 9.23]], "O": [[7.568, 3.725, 4.767], [6.282, 10.359, 2.552], [3.507, 6.044, 2.03], [5.042, 0.865, 8.32], [10.55, 5.16, 4.711], [5.59, 8.486, 4.701], [10.344, 9.841, 8.702], [8.799, 9.45, 5.596], [10.149, 10.129, 2.47], [2.455, 6.599, 4.508], [5.803, 3.19, 7.277], [3.453, 3.378, 4.626], [6.189, 5.319, 2.091], [9.531, 8.426, 0.109], [4.503, 10.215, 0.526], [5.023, 6.205, 7.366], [0.878, 4.582, 1.065], [3.049, 0.493, 6.44], [8.175, 1.019, 4.19], [8.323, 7.931, 2.838], [9.2, 5.732, 1.362], [0.561, 2.927, 10.017], [1.1, 0.411, 4.278], [5.257, 5.765, 4.694], [4.593, 8.989, 7.333], [2.543, 10.093, 8.931], [7.094, 6.481, 10.068], [9.881, 0.935, 10.767], [1.021, 2.101, 1.787], [0.597, 7.115, 2.491], [8.272, 4.844, 7.206], [2.925, 1.949, 10.466], [6.424, 9.202, 9.882], [3.42, 3.289, 1.781], [1.437, 7.572, 9.991], [0.56, 4.207, 7.422], [5.271, 4.383, 10.302], [0.688, 9.599, 6.408], [7.796, 7.918, 7.731], [4.145, 7.359, 9.879], [7.992, 0.36, 8.38], [6.07, 7.909, 1.421], [7.931, 10.395, 0.641], [6.031, 1.853, 10.764], [8.384, 2.99, 2.188], [5.828, 2.612, 2.753], [8.397, 3.343, 10.322], [3.373, 0.655, 2.932], [2.729, 8.645, 2.065], [5.595, 1.028, 5.361], [3.056, 9.213, 4.731], [10.334, 5.622, 9.489], [0.702, 1.352, 7.712], [3.094, 3.004, 7.471], [2.447, 4.74, 9.637], [1.02, 10.145, 0.428], [8.932, 1.955, 6.583], [8.001, 6.627, 5.108], [10.31, 7.211, 6.783], [2.259, 6.968, 7.148], [0.771, 2.76, 5.328]], "Zn": [[7.99, 7.239, 0.873], [7.867, 1.291, 10.131], [3.296, 6.109, 8.56], [4.348, 2.4, 6.005], [0.972, 6.182, 5.818]]}}, "run_times": ["r²SCAN response to a field in our DFT code, 4 runs (97 to 100 atoms): 27 to 33 s each on one H100."]}